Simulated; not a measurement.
{"formula": "AlAsO3", "space_group": "R-3", "property": "refractive index and optical absorption", "method": {"name": "r²SCAN+rVV10 by independent particles, moved to HSE06's gap, without excitons, local fields, phonons or spin–orbit coupling", "program": "dft", "known_error": "In our tests on 54 crystals with direct gaps over 1.2 eV, it missed the refractive index measured below the gap by 3% on average, while Abbe numbers were about a quarter too high, and absorption near the edge was often only half the measured."}, "notes": ["Local fields would lower the index and the absorption most for light polarised perpendicular to its layers. In our tests on four layered semiconductors, that index less the one within the layers was 0.2 to 0.6 too high, so a large birefringence may be half the real one, and a small one many times too small or of the wrong sign.", "Coordinates of k are in the reciprocal axes of the conventional cell.", "The remaining notes are on the crystal's structure and ground state.", "The gap in r²SCAN+rVV10 is typically 20 to 30% too narrow, by our tests."], "values": {"refractive_index_at_long_wavelengths": 1.83, "electronic_permittivity": 3.34, "refractive_index_at_589_nm": 1.86, "refractive_index_at_589_nm_by_polarisation": {"across c": 1.9, "along c": 1.77}, "birefringence_at_long_wavelengths": 0.119, "birefringence_at_589_nm": 0.128, "abbe_number": 39, "onset_of_direct_absorption_at_1_per_μm_eV": 5.7, "onset_above_band_gap_eV": 0.59, "onset_of_direct_absorption_at_10_per_μm_eV": 5.73, "direct_absorption_at_589_nm_per_μm": 0, "efficiency_of_an_ideal_solar_cell_0.5_μm_thick_by_direct_absorption_percent": 0.0}, "structure": {"cell": {"a": 4.748, "c": 18.953}, "sites": [["Al", "6c", 0, 0, 0.1668], ["As", "6c", 0, 0, 0.4013], ["O", "18f", 0.0004, 0.3375, 0.5548]], "relaxed_in": "r²SCAN+rVV10", "starting_structure": "a calculated one from the Alexandria database"}, "ground_state": {"method": "r²SCAN+rVV10", "program": "dft", "energy_above_hull_meV_per_atom": 1, "magnetic_order": "none"}, "notes_on_the_results": {"notes": ["Every transition is moved up by 0.97 eV, which makes the least direct gap 5.70 eV, as in HSE06. The band gap in HSE06 is 5.11 eV, and without phonons nothing is absorbed between the two.", "The transition across r²SCAN+rVV10's least direct gap, at a point near k = (0.3, 0.3, 0.6), is weak: its Kane energy 2|p|²/m is 0.95 eV, as a mean over polarisations (1.4 across c and 0.04 along c). The first transition at that point whose mean Kane energy is 1 eV or more lies 1.04 eV higher. But absorption is strong just above that gap, so the transition across the least direct gap doesn't describe the edge.", "The polarisations' onsets lie close together: their spread, from where one reaches 1 per μm to where all do, is 0.03 eV.", "Up to 13 eV, the mean ε₂, smoothed, has 5 peaks, of which the lowest in energy and the most prominent are 3.1 at 6.2 eV, 3.2 at 7.1 eV, 3.7 at 10.2 eV and 2.7 at 11.7 eV.", "The onsets share the error of HSE06's gap. In our tests on crystals other than halides to which it gave 4 to 6 eV, HSE06 missed 14 measured band gaps by 0.4 eV on average, nearly always too narrow, and 28 edges of absorption by as much, either way."]}, "run_times": {"this_property": ["HSE06 single point with band energies (10 atoms, 49 k-points, bands at 4 k-points): 10 s on 16 vCPUs (AMD EPYC).", "r²SCAN+rVV10 single point with independent-particle optics, 2 runs (10 atoms, 196 k-points): 10 s (1 k-point for the optics, 19 empty bands) and 83 s (29 empty bands) on 4 vCPUs (AMD EPYC).", "Together these used 8.9 vCPU-minutes."]}}